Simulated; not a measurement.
{"formula": "GeSi2S6", "space_group": "C2/c", "property": "Seebeck coefficient against doping and temperature", "of": {"carriers": "holes"}, "method": {"name": "Boltzmann equation at a constant relaxation time, on r²SCAN's bands with spin–orbit coupling", "program": "The DFT code and BoltzTraP2 26.3.1", "known_error": "In our only tests with gaps over 1 eV in r²SCAN, on three oxides and TiCoSb, whose gaps reach 2.2 eV, it fell short of all 14 measured coefficients, typically by a third. Our checks add no k-points between the lines that a note describes, so a value can occasionally be off by several times what they show, above all where many bands cross near an edge, as in a supercell."}, "notes": ["Each mass is that of one parabolic band with as many holes and the same conductivity or Seebeck coefficient.", "The values without an axis are for grains of all orientations side by side. In so low a symmetry the axes are the conductivity's principal ones, which are found anew at each doping and temperature.", "While one sign of carrier conducts, the coefficient depends on how the relaxation time changes with energy, and not on its length. The second set of values has scattering in proportion to the density of states, which in doped crystals missed measurements by more, nearly always falling short, and sometimes had the wrong sign.", "The highest power factor is sought among the dopings of 10¹⁷ to 10²¹ per cm³ that give the coefficient the carriers' own sign, and leave the Fermi level within 0.5 eV of the gap.", "Doping only moves the Fermi level in the static crystal's bands, which is crude at 10²¹ per cm³. Phonon drag and polarons are left out, and whether the crystal can be so doped or so heated isn't calculated.", "The remaining notes are on the crystal's structure and ground state.", "The gap in r²SCAN is typically 20 to 30% too narrow, by our tests."], "structure": {"cell": {"a": 12.438, "b": 12.749, "c": 5.824, "beta": 116.71}, "sites": [["Ge", "4e", 0, 0.2118, 0.25], ["Si", "8f", 0.2203, 0.4191, 0.3531], ["S", "8f", 0.0993, 0.1031, 0.5835], ["S", "8f", 0.1194, 0.2913, 0.1137], ["S", "8f", 0.1698, 0.4324, 0.6561]], "relaxed_in": "r²SCAN", "starting_structure": "a calculated one from the Alexandria database"}, "values": {"net_doping_per_cm3": [1e+18, 1e+19, 1e+20, 1e+21], "seebeck_coefficient_microvolt_per_K": {"300 K": [536, 340, 160, 54], "600 K": [642, 444, 253, 94], "900 K": [700, 502, 307, 127]}, "seebeck_coefficient_with_scattering_by_density_of_states_microvolt_per_K": {"300 K": [480, 284, 104, -15], "600 K": [566, 368, 175, 14], "900 K": [624, 426, 230, 53]}, "seebeck_coefficient_by_axis_microvolt_per_K": {"best conducting": {"300 K": [540, 344, 165, 60], "600 K": [650, 453, 262, 104], "900 K": [711, 513, 317, 138]}, "second": {"300 K": [535, 339, 159, 46], "600 K": [634, 437, 244, 77], "900 K": [686, 488, 292, 107]}, "third": {"300 K": [519, 322, 138, 53], "600 K": [620, 423, 233, 105], "900 K": [695, 497, 303, 142]}}, "conductivity_over_relaxation_time_1e18_per_ohm_m_s": {"300 K": [0.024, 0.24, 2.3, 15], "600 K": [0.019, 0.19, 1.8, 12], "900 K": [0.013, 0.13, 1.3, 9.7]}, "conductivity_over_relaxation_time_by_axis_1e18_per_ohm_m_s": {"best conducting": {"300 K": [0.035, 0.35, 3.4, 25], "600 K": [0.029, 0.29, 2.8, 20], "900 K": [0.022, 0.22, 2.1, 17]}, "second": {"300 K": [0.03, 0.29, 2.8, 18], "600 K": [0.023, 0.22, 2.1, 14], "900 K": [0.015, 0.15, 1.5, 10]}, "third": {"300 K": [0.0068, 0.067, 0.6, 2.4], "600 K": [0.0044, 0.044, 0.4, 2.3], "900 K": [0.003, 0.03, 0.28, 2.0]}}, "undoped_seebeck_coefficient_microvolt_per_K": {"900 K": -387}, "undoped_seebeck_coefficient_with_scattering_by_density_of_states_microvolt_per_K": {"900 K": -665}, "undoped_seebeck_coefficient_by_axis_microvolt_per_K": {"best conducting": {"900 K": -562}, "second": {"900 K": 213}, "third": {"900 K": -651}}, "undoped_conductivity_over_relaxation_time_1e18_per_ohm_m_s": {"900 K": 1.7e-05}, "undoped_conductivity_over_relaxation_time_by_axis_1e18_per_ohm_m_s": {"best conducting": {"900 K": 3.2e-05}, "second": {"900 K": 1.2e-05}, "third": {"900 K": 5.9e-06}}, "undoped_carriers_of_each_sign_per_cm3": {"900 K": 440000000000000.0}, "fermi_level_below_the_valence_band_top_eV": {"300 K": [-0.1, -0.03, 0.04, 0.19], "600 K": [-0.26, -0.14, -0.01, 0.16], "900 K": [-0.46, -0.28, -0.09, 0.12]}, "conductivity_mass_in_electron_masses": {"300 K": [1.2, 1.2, 1.2, 1.8], "600 K": [1.5, 1.5, 1.6, 2.3], "900 K": [2.1, 2.1, 2.2, 2.9]}, "seebeck_mass_in_electron_masses": {"300 K": [1.4, 1.4, 1.4, 1.8], "600 K": [1.6, 1.6, 1.6, 1.7], "900 K": [1.7, 1.7, 1.7, 1.6]}, "highest_power_factor_over_relaxation_time_1e10_W_per_m_K2_s": {"300 K": 6.1, "600 K": 14, "900 K": 18}, "doping_at_that_power_factor_per_cm3": {"300 K": 2e+20, "600 K": 4e+20, "900 K": 5e+20}, "seebeck_coefficient_at_that_power_factor_microvolt_per_K": {"300 K": 112, "600 K": 160, "900 K": 181}, "gap_of_these_bands_eV": 2.06}, "ground_state": {"method": "r²SCAN", "program": "dft", "energy_above_hull_meV_per_atom": 64, "magnetic_order": "none"}, "notes_on_the_results": {"notes": ["The bands have a gap of 2.06 eV, against a gap of 2.06 eV without spin–orbit coupling.", "Within 0.3 eV of their top, the valence bands have maxima at the zone-boundary point k = (0, 1, 0) (one valley). Here k is in the reciprocal axes of the conventional cell. Valleys with a barrier of under 15 meV between them count as one. Where two bands cross, the interpolation can make the crossing look like a valley.", "The sums count the calculated bands' states within 1.2 eV of the band edges, with BoltzTraP2's limit on the Fermi function's argument (fd._FD_XMAX) set to 60. For the second set, our script finds the mean squared velocity at each energy in bins of 0.005 meV, on up to eight randomly shifted k-meshes.", "BoltzTraP2 interpolated the bands from 3,085 k-points that symmetry leaves distinct, and misses further points near the edges by about 1 meV. The crystal's lattice planes lie up to 8.4 Å apart, so each k-point near a band edge was put on a line of 16 across the zone, at right angles to those planes. As a check, the sums were repeated with lines of half as many, with other random shifts. That changes the given tables of Seebeck coefficients and conductivities by 2% or less, with a coefficient's size taken as at least 86 μV/K and at most 500.", "The undoped values hang on the gap, and the coefficient above all on the assumption that electrons and holes have the same relaxation time. At 900 K they hold only for a perfect crystal, since a real one's defects can outnumber so few carriers. At 300 and 600 K so few carriers cross the gap that they aren't given."]}, "run_times": {"this_property": ["r²SCAN+SOC single point with band energies, 3 runs (18 atoms, 24 k-points): from 26 s (bands at 32 k-points) to 1.8 min (bands at 185 k-points) on 16 vCPUs (Intel Xeon), summing to 3.0 min.", "r²SCAN+SOC single point with band energies, 12 runs (18 atoms, 24 k-points): from 2.0 min to 7.2 min (both of those: bands at 235 k-points) on 16 vCPUs (Intel Xeon), summing to 48 min.", "BoltzTraP2, band interpolation and Boltzmann transport, 2 runs (18 atoms, 11 bands): 18 s (1,481 irreducible k-points) and 68 s (3,085 irreducible k-points) on 4 vCPUs (AMD EPYC).", "BoltzTraP2, band interpolation and search for valleys (18 atoms, 11 bands, 270 irreducible k-points): 3 s on 4 vCPUs (AMD EPYC).", "Together these used 14 vCPU-hours."]}}